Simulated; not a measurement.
{"formula": "MgCoSn4", "space_group": "P4/mmm", "property": "orbital make-up of the electronic states", "method": {"name": "r²SCAN, with Löwdin's projections of the states", "program": "our DFT code", "known_error": "In our tests on 61 crystals, our DFT code and VASP agreed within 0.05 eV on a centre and 1 point on a share nine times in ten, but another choice of orbitals often changes a share by 10 to 60% of itself, and typically moves a centre by 0.1 eV, or by 0.3 for an early metal's d and 0.7 for a metal's p."}, "notes": ["Our DFT code projects the states on free atoms' orbitals, made orthogonal by Löwdin's method, and our own script averages over energy, so counts and shares are approximate.", "A shell's centre is the mean energy of the middle 80% of its filled states, over all its element's atoms, and its marks are the means around their 10% and 90% points. Its count includes its share of the bonds, so a formally empty shell has one too.", "Energies are from the Fermi level, and states are counted down to −12 eV, or −17 for Sn 5s and Sn 5p. A shell may have gaps between its marks, so its centre is a mean and needn't be a level. Weight in a distant band can pull a mark far out, and the centre too.", "Densities of states are of both spins, and are converged to about 5%, except beside narrow peaks and in dips. Those at the Fermi level are averaged over about 0.1 eV, so beside a steep edge they take in its tail.", "The rest of the states lies in shells that aren't named, such as most elements' outer s, or in no orbital, as between the atoms. Most metals' empty p shells aren't projected on, so their neighbours' counts and shares take in part of that weight.", "These states are calculated without spin–orbit coupling, which would split Sn 5p.", "The remaining notes are on the crystal's structure and ground state.", "r²SCAN puts the magnetic metals Cr, Fe and Co too low in energy beside many of their compounds, so one that has been made can seem unstable, most of all where that element is among its competing phases. r²SCAN puts grey tin, the reference for Sn, about 0.1 eV per atom too far below white tin, the metal (against the real difference in Mehl et al., arXiv:2010.07168). So a metal's formation energy can be about 0.1 eV too high for each Sn atom, as our fit to measured intermetallics also finds, with a wide scatter. That changes its energy above the hull only where elemental Sn is a competing phase."], "caution": "The crystal's structure or ground state is in some doubt; see the notes after the results.", "structure": {"cell": {"a": 4.398, "c": 7.382}, "sites": [["Mg", "1a", 0, 0, 0], ["Co", "1d", 0.5, 0.5, 0.5], ["Sn", "4i", 0, 0.5, 0.2928]], "relaxed_in": "r²SCAN", "starting_structure": "a calculated one from the Open Quantum Materials Database"}, "values": {"filled_shells": {"Co 3d": {"electrons_per_atom": 8.1, "centre_eV": -1.48, "lower_mark_eV": -3.0, "upper_mark_eV": -0.6}, "Sn 5s": {"electrons_per_atom": 1.5, "centre_eV": -7.24, "lower_mark_eV": -10.1, "upper_mark_eV": -2.2}, "Sn 5p": {"electrons_per_atom": 2.8, "centre_eV": -3.25, "lower_mark_eV": -7.8, "upper_mark_eV": -0.7}}, "states_at_the_fermi_level_per_eV_per_atom": 0.5, "mean_states_per_eV_per_atom_in_ranges_from_the_fermi_level": {"−1.5 to 0 eV": 0.9, "−0.3 to 0 eV": 0.46, "0 to 0.3 eV": 0.46, "0 to 1.5 eV": 0.41}, "shares_at_the_fermi_level_percent": {"Sn 5p": 50, "Co 3d": 31, "Sn 5s": 13, "the rest": 6}, "states_at_the_fermi_level_per_eV_per_atom_of_its_element": {"Co 3d": 0.93, "Sn 5s": 0.096, "Sn 5p": 0.37}}, "ground_state": {"method": "r²SCAN", "program": "our DFT code", "energy_above_hull_meV_per_atom": 121, "magnetic_order": "antiferromagnetic", "kind_of_order_is_decided_in_this_method": false}, "notes_on_the_results": {"notes": ["Within 1.5 eV of the Fermi level the density of states, per eV and atom and averaged over about 0.1 eV, is highest (1.23) at −1.40 eV. It stays above half of that from −1.68 to −0.43 eV, which reaches beyond those 1.5 eV. Within 1.5 eV of the Fermi level it is lowest (0.30) at +1.20 eV.", "The remaining notes are on the crystal's structure and ground state.", "The magnetic order is undecided, since the lowest states are too close to rank with confidence. Only some starts reach its moments, and DFT often gives such a metal moments that the real one lacks, so this one's may not be real."]}, "run_times": {"this_property": ["Our DFT code, r²SCAN single point with density of states, 2 runs (12 atoms, 12×12×12 k-mesh for the density of states, spin-polarised): 57 s (6×6×6 k-mesh) and 76 s (10×10×10 k-mesh) on 16 vCPUs (Intel Xeon)."]}}